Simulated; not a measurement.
{"formula": "Rb2KOsO4", "space_group": "I4/mmm", "property": "relaxed structure and formation energy", "method": {"name": "r²SCAN", "program": "dft", "known_error": "On oxides and halides in our tests, it missed measured formation enthalpies by 0.07 eV per atom and volumes by 1% on average. Its competing phases and elements may have used any of our builds. Put on one zero, their energies agreed within 0.13 meV per atom in nine of ten, but about one magnetic run in fifty ended in another state."}, "notes": ["A learned potential took the relaxation's first steps, and DFT finished it. No distortion of lower symmetry was looked for, except any that an order of spins or orbitals brings, so the crystal may be unstable against one.", "The values with spin–orbit coupling rest on a further run, with no atom moved and the spins started along c. All the others leave it out.", "The hull is built from a list of measured and predicted phases of these elements, in the same method. Most of those were relaxed by a learned potential and then loosely by DFT, which in a few left the potential's cell as it was.", "In our tests the cohesive energies of 22 transition metals missed by 0.4 eV per atom on average, and a compound carries its elements' errors in proportion.", "The formation energy is relative to bcc Rb, bcc K, hcp Os and O₂ molecules.", "Our list of phases has no other structure of this formula, so none was compared.", "Its gap is called direct or indirect in the zone of the magnetic cell, which is twice as large as the crystal's primitive cell and folds its bands.", "The magnetic orders were compared without spin–orbit coupling, which is strong on Os, and can change which is lowest.", "r²SCAN can choose the wrong magnetic order, or give one to a crystal that really has none."], "caution": "Some of these results are doubtful; see the notes after them.", "structure": {"cell": {"a": 6.399, "c": 7.545}, "sites": [["Rb", "4d", 0, 0.5, 0.25], ["K", "2a", 0, 0, 0], ["Os", "2b", 0, 0, 0.5], ["O", "8h", 0.2969, 0.2969, 0]], "relaxed_in": "r²SCAN", "before_relaxation": {"source": "a calculated one, made by putting other elements into a structure from the Materials Project or the Crystallography Open Database and relaxing it with the learned potential PET-OMat", "space_group": "I4/mmm", "cell": {"a": 6.482, "c": 7.743}, "sites": [["Rb", "4d", 0, 0.5, 0.25], ["K", "2a", 0, 0, 0], ["Os", "2b", 0, 0, 0.5], ["O", "8h", 0.2968, 0.2968, 0]]}}, "values": {"formation_energy_eV_per_atom": -1.512, "energy_above_hull_meV_per_atom": 0, "cohesive_energy_eV_per_atom": 4.24, "band_gap_eV": 0.41, "gap_is_direct": true, "least_direct_gap_eV": 0.41, "density_g_per_cm3": 4.99, "volume_Å3_per_atom": 19.31, "magnetic_order": "antiferromagnetic", "kind_of_order_is_decided_in_this_method": false, "net_moment_μB_per_formula_unit": 0.0, "formation_energy_with_spin_orbit_eV_per_atom": -1.515, "band_gap_with_spin_orbit_eV": 0.43, "dimensions_of_bonding": 3, "is_polar": false, "nearest_neighbours_Å": {"Os–O": 1.84, "K–O": 2.69, "Rb–O": 2.98}, "neighbours": {"Rb": "8 O at 2.98 Å [distorted RbO₈ cube]", "K": "4 O at 2.69 Å [KO₄ square]", "Os": "4 O at 1.84 Å [OsO₄ square]", "O": "1 Os at 1.84 Å, 1 K at 2.69 Å and 4 Rb at 2.98 Å"}, "shortest_distances_of_other_pairs_Å": {"Rb–K": 3.71, "Rb–Os": 3.71, "Rb–Rb": 3.77, "K–Os": 3.77}, "lowest_mixture_of_other_formulas": [{"formula": "Rb3OsO4", "space_group": "I4/mmm", "share_of_atoms": 0.625, "formation_energy_eV_per_atom": -1.497, "structure_is_from": "Alexandria"}, {"formula": "K4OsO5", "space_group": "P-1", "share_of_atoms": 0.312, "formation_energy_eV_per_atom": -1.57, "structure_is_by_analogy": true}, {"formula": "Rb2OsO4", "space_group": "Cmc2_1", "share_of_atoms": 0.055, "formation_energy_eV_per_atom": -1.563, "structure_is_from": "our own calculations"}, {"formula": "Os", "share_of_atoms": 0.008}], "energy_above_that_mixture_meV_per_atom": 0}, "notes_on_the_results": {"notes": ["The magnetic order is undecided, since the lowest states are too close to rank with confidence.", "The gap depends on the order: in r²SCAN and on the same k-points, another state, with a net moment of 1.0 μB per formula unit, has a gap that is 0.10 eV narrower.", "A distortion to a lower symmetry strains the crystal by up to 0.7% and shifts atoms by up to 0.03 Å, which is averaged out in the structure that is given. Before that averaging, Os has 4 O (2 at 1.79 and 2 at 1.88 Å).", "Without a U, the gap in r²SCAN of a compound with moments on an open d shell can be several times too narrow."]}, "run_times": {"relaxation_and_ground_state": ["r²SCAN single point, 6 runs (spin-polarised): from 13 s (8 atoms, 192 k-points, light settings) to 39 s (8 atoms, 576 k-points) on 4 vCPUs (Intel Xeon), summing to 2.2 min.", "r²SCAN single point (16 atoms, 96 k-points, spin-polarised, light settings): 12 s on 16 vCPUs (Intel Xeon).", "r²SCAN relaxation (8 atoms, 256 k-points, spin-polarised, 3 steps): 18 s on 16 vCPUs (Intel Xeon).", "r²SCAN single point, 9 runs: from 9 s (8 atoms, 128 k-points, spin-polarised, light settings) to 21 s (16 atoms, 64 k-points, spin-polarised, light settings) on 4 vCPUs (Intel Xeon), summing to 2.2 min.", "r²SCAN single point, 3 runs (16 atoms, spin-polarised): from 10 s (144 k-points) to 12 s (108 k-points, light settings) on 16 vCPUs, summing to 33 s.", "r²SCAN relaxation, 2 runs (spin-polarised): 8 s (8 atoms, 5×5×5 k-mesh, 9 steps) and 10 s (16 atoms, 64 k-points, 5 steps) on 16 vCPUs (AMD EPYC).", "r²SCAN single point with band energies, 2 runs (16 atoms, 144 k-points, spin-polarised): 13 s (bands at 11 k-points) and 28 s (bands at 91 k-points) on 16 vCPUs (Intel Xeon).", "r²SCAN single point with band energies (16 atoms, 48 k-points, bands at 10 k-points, spin-polarised): 26 s on 4 vCPUs (Intel Xeon).", "r²SCAN+SOC single point with band energies (16 atoms, 48 k-points, bands at 10 k-points): 27 s on 16 vCPUs (Intel Xeon).", "Together these used 59 vCPU-minutes."]}}